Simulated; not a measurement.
{"material": "amorphous SiO₂/largely crystalline HfO₂ with an oxide layer of 50% W and 50% Zr", "family": "dipole layers between amorphous silica and largely crystalline hafnia", "design": {"dopant": "W", "codopant": "Zr", "share": 50}, "added_cations_1e14_per_cm2": {"W": 3.63, "Zr": 3.63}, "method": "Learned potentials made this structure. NEP89 quenched the two films, and PET-MAD relaxed them, and then, with every mass set to 25 u, melted the middle of the stack at 5000 K, held it at 3200 K for 4.5 ps, cooled it to 1400 K in 9 ps and then to 100 K, and relaxed it. r²SCAN at 500 eV (PAW, Γ point, dipole correction) then relaxed it for up to 12 steps, towards 0.12 eV/Å. Atoms tagged 0 stayed where the potentials put them, and those tagged 2 moved as one body. The undoped stacks' and crystalline oxides' values were calculated beforehand in the DFT code, with the same PAW files. A threshold shift is the vacuum step of a blank, which is the same stack with a layer of HfO₂, less this stack's.", "check_against_measurements": "This method missed its check: for six elements, differences between mean shifts were 0.32 V off, where 0.25 was allowed and predicting no change gives 0.44. That supports a large change's direction, and not its size. The other quantities are unchecked. No measured shift was compared for W. No measured shift was compared for Zr.", "limits": "There is no silicon channel, gate metal or fixed charge, and the layer was put at the interface by hand. The potentials have no explicit long-range electrostatics. PET-MAD's energies favour large dipoles more than r²SCAN's do, so it probably exaggerates differences between layers. The slab's free faces can set its gap. The melt's height is fixed by an assumed volume for each oxide, which the added thickness mostly repeats.", "note": "This is one small glass. Its step scatters from glass to glass by 0.6 to 1.2 V, depending on the layer, so only the mean of many is a prediction. A state's shares are as the DFT code divides it among the atoms, and another division would give other shares.", "zero_of_the_shifts": "The blank only adds HfO₂ to HfO₂, which should shift nothing, yet its vacuum step lies 0.26 ± 0.05 V from that of the stack with no layer, for an unknown cause. So the zero of these shifts is unsure by about that much, and those from the blank were mostly more negative than the measured ones. This layer's mean shift is negative from the blank and positive from the stack with no layer, so the calculation doesn't show which way it moves a threshold.", "threshold_shift_of_all_cells_V": {"mean": -0.053, "standard_error": 0.065, "cells": 128, "mean_from_the_stack_with_no_layer": 0.211}, "r2SCAN": {"vacuum_step_hafnia_less_silica_eV": -3.928, "slab_gap_eV": 1.138, "highest_filled_state_shares": {"O": 0.95, "Si": 0.05, "Hf": 0.0, "Zr": 0.0, "W": 0.0}, "lowest_empty_state_shares": {"O": 0.39, "Si": 0.01, "Hf": 0.04, "Zr": 0.03, "W": 0.54}, "threshold_shift_V": 1.542, "largest_force_left_eV_per_angstrom": 0.407, "dopants": {"W": {"effective_coordination_number": 4.06, "oxygen_bond_angstrom": 1.802, "share_of_its_oxygens_on_Si": 0.22, "share_of_its_oxygens_on_Hf": 0.39}, "Zr": {"effective_coordination_number": 4.53, "oxygen_bond_angstrom": 2.026, "share_of_its_oxygens_on_Si": 0.4, "share_of_its_oxygens_on_Hf": 0.2}}, "Si_O_Si_bridges": 42, "oxygens_on_one_Si": 13, "O_O_bonds": 0}, "structure_from_the_learned_potentials": {"cell_angstrom": [10.5, 10.5, 30.0], "elements": "O Si Si Si O O O Si O O O Si Si O Si O Si Si Si O Si O O Si O O O Si Si O O O O O Si O O Si O O Si O O O O Si O O Si O O O O Si O Si O O O Si Si O O Si O O O O O O O O Hf O O Hf O O O O Hf O O Hf Hf O Hf O O O Hf O Hf O O O O O Hf O Hf O O O Hf O O Hf O O Hf Hf O O Hf O O O O Hf Hf O O O O Hf O Hf O O Hf O O O Hf O O O Hf O Hf O O Hf O O O O O O O Zr O O O W O W O O W Zr Zr O O O O O Zr W O O", "tags": "1110001111100100011011100101100111000101100000110010101100000111001000012121221112122112221111122121211122121111212222112211112222121122222211211111111111111111111111111111", "positions_angstrom": [[3.56, 3.204, 12.25], [4.832, 3.563, 11.282], [6.363, 7.438, 9.191], [1.159, 3.825, 5.981], [6.919, 7.622, 5.996], [6.469, 1.469, 6.218], [10.229, 4.164, 9.924], [8.968, 3.576, 10.776], [9.861, 10.413, 12.58], [7.734, 0.596, 11.14], [1.694, 5.349, 15.508], [8.874, 3.632, 6.306], [10.361, 4.846, 8.481], [5.975, 2.504, 11.051], [3.841, 4.795, 5.784], [1.033, 4.197, 7.567], [7.846, 0.888, 6.895], [7.024, 1.474, 9.917], [4.713, 9.954, 9.872], [4.77, 3.497, 5.385], [7.889, 6.326, 11.679], [10.102, 0.901, 10.145], [2.076, 9.371, 13.111], [8.081, 8.376, 6.88], [1.217, 0.791, 8.217], [8.364, 4.81, 11.621], [1.856, 8.238, 7.398], [3.443, 1.511, 15.906], [0.574, 10.412, 9.398], [8.982, 2.022, 6.599], [10.392, 9.069, 8.85], [7.195, 6.49, 13.228], [5.408, 8.5, 9.94], [9.091, 7.405, 11.656], [2.26, 1.358, 7.115], [3.602, 4.779, 7.384], [3.718, 9.927, 8.608], [9.254, 0.956, 11.525], [2.317, 4.683, 5.192], [7.988, 2.847, 9.734], [2.488, 2.413, 13.102], [7.567, 8.204, 8.44], [1.594, 2.268, 5.966], [10.159, 4.002, 5.354], [4.715, 6.122, 5.463], [6.066, 3.047, 6.268], [5.353, 4.842, 12.184], [5.619, 0.694, 9.545], [0.318, 7.854, 7.874], [0.245, 6.421, 8.647], [1.509, 9.722, 10.576], [8.157, 9.908, 6.339], [1.903, 1.263, 12.149], [4.162, 3.597, 8.326], [9.418, 2.525, 11.944], [5.609, 8.275, 16.702], [7.372, 3.883, 5.744], [3.384, 2.216, 7.927], [7.768, 0.681, 8.481], [3.17, 9.232, 7.232], [5.41, 7.195, 6.473], [4.13, 4.013, 9.871], [6.912, 6.529, 10.407], [2.416, 10.284, 11.783], [5.585, 6.609, 7.988], [2.811, 0.039, 6.338], [3.945, 10.159, 11.312], [9.612, 7.793, 6.753], [8.996, 4.578, 7.629], [4.389, 8.449, 6.541], [5.712, 3.369, 7.84], [2.302, 7.575, 18.778], [4.237, 0.04, 24.379], [10.474, 5.761, 18.102], [5.71, 0.041, 22.994], [2.764, 7.14, 20.688], [2.945, 8.797, 24.752], [8.23, 7.039, 22.8], [4.27, 2.528, 20.412], [7.135, 8.585, 21.19], [2.541, 9.324, 17.637], [8.233, 3.54, 22.801], [5.854, 0.032, 19.998], [4.238, 3.54, 24.382], [6.822, 5.293, 23.286], [4.316, 8.568, 20.833], [9.414, 3.387, 20.82], [5.705, 7.041, 22.992], [0.138, 1.79, 24.802], [0.138, 8.792, 24.805], [8.614, 5.358, 18.342], [8.116, 3.655, 19.331], [0.735, 0.012, 20.39], [1.821, 1.609, 21.18], [7.082, 1.964, 21.185], [2.984, 0.041, 22.794], [5.385, 8.789, 24.807], [1.836, 5.351, 21.19], [9.489, 3.54, 24.382], [9.654, 10.469, 16.008], [1.571, 5.295, 23.28], [1.527, 8.827, 21.212], [3.263, 1.703, 14.342], [4.286, 5.978, 20.275], [1.575, 1.792, 23.279], [0.454, 7.044, 22.989], [9.52, 9.185, 20.398], [6.825, 1.79, 23.287], [0.559, 3.349, 19.798], [9.547, 5.448, 20.794], [4.114, 0.182, 20.786], [6.079, 3.452, 20.167], [5.709, 3.541, 22.995], [6.594, 5.233, 21.116], [1.574, 8.793, 23.278], [0.458, 0.042, 22.989], [0.136, 5.292, 24.805], [5.383, 5.292, 24.808], [4.086, 8.788, 16.28], [2.418, 3.604, 20.356], [9.487, 7.041, 24.382], [8.236, 0.034, 22.802], [0.508, 9.886, 18.332], [2.764, 4.571, 18.476], [9.582, 1.25, 20.634], [7.82, 0.062, 20.571], [2.982, 3.543, 22.798], [9.492, 0.038, 24.381], [8.196, 5.293, 24.756], [8.198, 1.793, 24.757], [8.931, 7.31, 20.913], [2.942, 5.297, 24.751], [1.021, 7.187, 13.911], [6.62, 9.576, 16.675], [6.823, 8.791, 23.285], [2.978, 7.05, 22.796], [0.457, 3.543, 22.99], [2.946, 1.794, 24.751], [4.234, 7.043, 24.38], [5.386, 1.79, 24.808], [5.793, 7.214, 20.118], [8.126, 0.147, 18.404], [8.196, 8.79, 24.758], [1.716, 6.124, 17.376], [2.762, 10.43, 19.369], [3.386, 2.894, 16.759], [8.982, 7.966, 16.998], [3.905, 6.928, 13.802], [2.411, 0.428, 16.465], [1.124, 5.431, 12.183], [5.613, 4.561, 18.358], [8.242, 6.802, 15.139], [9.542, 5.375, 14.199], [7.798, 6.913, 19.331], [1.556, 8.038, 16.402], [0.779, 5.15, 13.84], [6.21, 7.239, 15.582], [6.567, 0.964, 17.115], [4.982, 1.031, 16.174], [5.194, 4.376, 15.497], [4.334, 4.484, 17.117], [2.618, 8.124, 14.599], [5.388, 5.713, 13.89], [6.177, 2.095, 18.423], [1.324, 3.337, 13.774], [7.627, 1.81, 16.108], [3.819, 6.148, 16.805], [5.513, 7.783, 18.24], [10.251, 8.51, 12.792], [9.39, 9.637, 17.446], [8.043, 5.356, 16.53], [9.145, 8.334, 14.348]]}, "structure_after_r2SCAN": {"cell_angstrom": [10.5, 10.5, 30.0], "elements": "O Si Si Si O O O Si O O O Si Si O Si O Si Si Si O Si O O Si O O O Si Si O O O O O Si O O Si O O Si O O O O Si O O Si O O O O Si O Si O O O Si Si O O Si O O O O O O O O Hf O O Hf O O O O Hf O O Hf Hf O Hf O O O Hf O Hf O O O O O Hf O Hf O O O Hf O O Hf O O Hf Hf O O Hf O O O O Hf Hf O O O O Hf O Hf O O Hf O O O Hf O O O Hf O Hf O O Hf O O O O O O O Zr O O O W O W O O W Zr Zr O O O O O Zr W O O", "tags": "1110001111100100011011100101100111000101100000110010101100000111001000012121221112122112221111122121211122121111212222112211112222121122222211211111111111111111111111111111", "positions_angstrom": [[3.725, 3.285, 12.299], [4.937, 3.589, 11.233], [6.372, 7.429, 9.171], [1.159, 3.825, 5.981], [6.919, 7.622, 5.996], [6.469, 1.469, 6.218], [10.278, 4.071, 9.869], [9.03, 3.516, 10.74], [9.822, 10.338, 12.554], [7.726, 0.561, 11.125], [2.252, 5.722, 15.05], [8.874, 3.632, 6.306], [10.361, 4.846, 8.481], [6.007, 2.469, 11.023], [3.841, 4.795, 5.784], [1.033, 4.197, 7.567], [7.846, 0.888, 6.895], [7.04, 1.446, 9.886], [4.742, 9.93, 9.839], [4.77, 3.497, 5.385], [8.109, 6.343, 11.506], [10.108, 0.892, 10.157], [2.153, 9.345, 13.103], [8.081, 8.376, 6.88], [1.217, 0.791, 8.217], [8.503, 4.809, 11.547], [1.856, 8.238, 7.398], [3.953, 1.478, 15.726], [0.568, 10.416, 9.387], [8.982, 2.022, 6.599], [10.392, 9.069, 8.85], [7.557, 6.556, 13.098], [5.413, 8.468, 9.946], [9.33, 7.39, 11.394], [2.26, 1.358, 7.115], [3.602, 4.779, 7.384], [3.718, 9.927, 8.608], [9.235, 0.922, 11.522], [2.317, 4.683, 5.192], [8.009, 2.818, 9.732], [2.746, 2.363, 13.124], [7.567, 8.204, 8.44], [1.594, 2.268, 5.966], [10.159, 4.002, 5.354], [4.715, 6.122, 5.463], [6.066, 3.047, 6.268], [5.544, 4.876, 12.073], [5.628, 0.675, 9.523], [0.318, 7.854, 7.874], [0.245, 6.421, 8.647], [1.445, 9.713, 10.664], [8.157, 9.908, 6.339], [2.023, 1.295, 12.163], [4.162, 3.597, 8.326], [9.421, 2.484, 11.953], [6.059, 8.254, 16.488], [7.372, 3.883, 5.744], [3.384, 2.216, 7.927], [7.768, 0.681, 8.481], [3.17, 9.232, 7.232], [5.41, 7.195, 6.473], [4.147, 4.018, 9.875], [6.999, 6.534, 10.364], [2.478, 10.29, 11.795], [5.585, 6.609, 7.988], [2.811, 0.039, 6.338], [3.971, 10.134, 11.279], [9.612, 7.793, 6.753], [8.996, 4.578, 7.629], [4.389, 8.449, 6.541], [5.712, 3.369, 7.84], [2.769, 7.437, 18.547], [4.826, -0.094, 24.15], [11.006, 5.468, 17.648], [6.298, -0.093, 22.766], [3.336, 7.02, 20.436], [3.533, 8.663, 24.523], [8.818, 6.905, 22.571], [4.829, 2.413, 20.17], [7.701, 8.469, 20.97], [3.05, 9.25, 17.395], [8.821, 3.406, 22.572], [6.412, -0.087, 19.768], [4.826, 3.406, 24.153], [7.41, 5.159, 23.057], [4.872, 8.456, 20.636], [9.974, 3.249, 20.579], [6.293, 6.907, 22.763], [0.727, 1.656, 24.574], [0.726, 8.658, 24.576], [9.146, 5.22, 18.108], [8.692, 3.501, 19.091], [1.303, -0.119, 20.171], [2.4, 1.468, 20.96], [7.651, 1.835, 20.957], [3.572, -0.093, 22.565], [5.974, 8.655, 24.578], [2.421, 5.23, 20.965], [10.078, 3.406, 24.154], [10.194, 10.322, 15.744], [2.159, 5.161, 23.051], [2.074, 8.677, 20.998], [3.632, 1.497, 14.176], [4.876, 5.892, 20.039], [2.163, 1.658, 23.05], [1.042, 6.91, 22.76], [10.075, 9.057, 20.149], [7.413, 1.656, 23.058], [1.124, 3.21, 19.58], [10.135, 5.347, 20.463], [4.671, 0.072, 20.561], [6.648, 3.328, 19.92], [6.298, 3.407, 22.766], [7.2, 5.073, 20.91], [2.162, 8.659, 23.049], [1.047, -0.092, 22.76], [0.724, 5.158, 24.576], [5.971, 5.158, 24.579], [4.541, 8.74, 16.126], [2.982, 3.506, 20.07], [10.076, 6.907, 24.153], [8.824, -0.1, 22.573], [1.038, 9.834, 18.134], [3.298, 4.494, 18.263], [10.146, 1.132, 20.416], [8.378, -0.055, 20.306], [3.57, 3.409, 22.569], [10.08, -0.096, 24.152], [8.784, 5.159, 24.527], [8.787, 1.659, 24.528], [9.486, 7.187, 20.663], [3.53, 5.163, 24.522], [1.44, 6.914, 13.048], [7.085, 9.544, 16.449], [7.411, 8.657, 23.056], [3.566, 6.916, 22.567], [1.045, 3.409, 22.761], [3.534, 1.66, 24.522], [4.823, 6.909, 24.151], [5.974, 1.656, 24.579], [6.353, 7.15, 19.862], [8.67, 0.062, 18.159], [8.784, 8.656, 24.529], [2.239, 6.061, 17.106], [3.312, 10.254, 19.191], [3.883, 2.946, 16.434], [9.481, 7.882, 16.844], [4.426, 7.154, 13.584], [2.979, 0.494, 16.501], [1.169, 4.748, 11.876], [6.188, 4.491, 18.173], [8.691, 6.743, 14.965], [9.912, 5.237, 14.092], [8.342, 6.798, 19.105], [1.938, 8.019, 16.219], [1.093, 5.028, 13.545], [6.672, 7.207, 15.418], [7.099, 0.917, 16.836], [5.53, 1.095, 15.895], [5.797, 4.368, 15.312], [4.925, 4.426, 16.892], [2.749, 7.78, 14.302], [5.774, 5.793, 13.72], [6.729, 1.994, 18.199], [1.729, 3.292, 14.008], [8.235, 1.725, 15.881], [4.337, 6.066, 16.592], [6.019, 7.758, 18.034], [10.547, 8.526, 12.424], [9.946, 9.552, 17.216], [8.437, 5.308, 16.369], [9.857, 8.084, 14.202]]}, "run_times": ["melt and quench of 2 cells with the learned potential PET-MAD, 64 runs (172 atoms): 2,809 to 6,011 s each on 4 vCPUs (AMD EPYC, Intel Xeon).", "r²SCAN relaxation, 128 runs (172 atoms): 131 to 934 s each on 16 vCPUs (AMD EPYC, Intel Xeon).", "HSE06 single point, 4 runs (172 atoms): 763 to 1,164 s each on 16 vCPUs (Intel Xeon)."]}